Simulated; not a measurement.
{"formula": "BaAl2Cl8", "space_group": "P2/c", "property": "phonon spectrum", "method": {"name": "harmonic phonons by finite displacements in r²SCAN+rVV10", "program": "The DFT code for the forces and phonopy 4.13 for the interpolation, with our own scripts for the force constants and sums", "known_error": "In our tests of r²SCAN on insulators without moments, the highest optical frequency at Γ, without any longitudinal shift, was typically 1.3% from the measured one (91 crystals) and the entropy at 298 K 1.2% (62), with nine in ten within about 6 and 4%, but one soft polar mode was 30% too low."}, "notes": ["The force constants are from frozen waves at 8 distinct wavevectors, on a superlattice that is at least 14 Å across.", "The LO–TO splitting is from Born charges and ε∞ found by perturbation theory with r²SCAN.", "The optical frequencies at Γ are without the shift of the longitudinal modes.", "The sums over the modes are given whether or not the crystal survives to each temperature, and leave out anharmonicity and thermal expansion.", "An instability between the calculated wavevectors could be missed, as could a weak one to a uniform strain.", "The Debye temperature is that of a Debye spectrum with the same mean frequency, and can lie far from the usual one, which rests on the sound waves.", "The dispersion's lines are in the reciprocal axes of the conventional cell, and run from Γ up to the wave that doubles the primitive cell. A point with * is interpolated, which is least sure for the lowest branches, and can make a real mode imaginary. At ζ = 0 the longitudinal modes have their shift for that direction.", "Wavevectors q are in the reciprocal axes of the conventional cell.", "The remaining notes are on the crystal's structure and ground state.", "The gap of a halide in r²SCAN+rVV10 is typically 25 to 35% too narrow, by our tests."], "caution": "Some of these results are doubtful; see the notes after them.", "structure": {"cell": {"a": 7.541, "b": 7.114, "c": 12.41, "beta": 102.79}, "sites": [["Ba", "2e", 0, 0.1405, 0.25], ["Al", "4g", 0.2114, 0.2807, 0.947], ["Cl", "4g", 0.0728, 0.208, 0.602], ["Cl", "4g", 0.2602, 0.4441, 0.3897], ["Cl", "4g", 0.2929, 0.28, 0.1239], ["Cl", "4g", 0.3554, 0.0749, 0.8734]], "relaxed_in": "r²SCAN+rVV10", "starting_structure": "a calculated one from the Materials Project"}, "values": {"has_imaginary_modes": null, "highest_frequency_cm-1": 537, "optical_frequencies_at_gamma_cm-1": [20, 29, 38, 38, 39, 54, 55, 56, 57, 61, 63, 65, 66, 77, 81, 83, 84, 87, 89, 90, 93, 101, 104, 109, 109, 112, 119, 133, 134, 135, 145, 153, 153, 155, 158, 169, 174, 174, 175, 178, 184, 187, 188, 199, 202, 205, 208, 347, 348, 350, 351, 478, 478, 480, 480, 488, 489, 495, 495, 499, 503, 506, 531], "highest_longitudinal_frequency_at_gamma_cm-1": 537, "frequencies_at_zone_boundary_cm-1": {"q = (1/2, 0, 0)": [11, 19, 21, 24, 27, 36, 37, 38, 46, 48, 57, 60, 63, 64, 72, 74, 75, 76, 77, 86, 88, 88, 93, 94, 98, 99, 104, 113, 119, 121, 132, 133, 138, 140, 152, 153, 153, 158, 170, 173, 175, 175, 179, 185, 187, 188, 197, 204, 205, 215, 348, 348, 351, 351, 481, 483, 484, 485, 489, 493, 498, 500, 501, 509, 509, 516], "q = (0, 0, 1/2)": [17, 17, 25, 25, 32, 32, 39, 39, 46, 46, 56, 56, 64, 64, 70, 70, 81, 81, 83, 83, 88, 88, 94, 94, 102, 102, 111, 111, 114, 114, 134, 134, 142, 142, 155, 155, 156, 156, 171, 171, 175, 175, 184, 184, 187, 187, 201, 201, 207, 207, 349, 349, 350, 350, 478, 478, 480, 480, 492, 492, 494, 494, 504, 504, 532, 532], "q = (1/2, 1/2, 0)": [18, 26, 27, 36, 38, 44, 44, 49, 50, 51, 51, 57, 60, 62, 66, 67, 70, 70, 73, 83, 88, 92, 98, 99, 100, 102, 110, 112, 116, 128, 136, 137, 140, 142, 151, 152, 156, 157, 171, 173, 175, 176, 178, 179, 187, 189, 200, 202, 204, 206, 347, 348, 349, 350, 475, 479, 479, 481, 491, 497, 498, 499, 512, 515, 515, 516], "q = (1/2, 0, 1/2)": [19, 19, 28, 28, 35, 35, 37, 37, 43, 43, 57, 57, 65, 65, 67, 67, 82, 82, 85, 85, 89, 89, 92, 92, 97, 97, 107, 107, 120, 120, 133, 133, 140, 140, 153, 153, 154, 154, 171, 171, 175, 175, 183, 183, 188, 188, 201, 201, 210, 210, 349, 349, 349, 349, 481, 481, 486, 486, 493, 493, 494, 494, 506, 506, 514, 514], "q = (0, 1/2, 0)": [23, 25, 30, 35, 36, 36, 40, 47, 50, 58, 59, 60, 60, 65, 66, 70, 72, 75, 78, 81, 86, 88, 92, 98, 99, 103, 109, 115, 116, 128, 128, 135, 142, 145, 148, 152, 158, 160, 172, 173, 173, 174, 175, 180, 189, 193, 200, 201, 203, 208, 347, 348, 348, 350, 480, 480, 481, 483, 484, 490, 493, 501, 502, 507, 530, 535], "q = (0, 1/2, 1/2)": [24, 24, 32, 32, 38, 38, 40, 40, 53, 53, 56, 56, 62, 62, 72, 72, 74, 74, 82, 82, 88, 88, 94, 94, 100, 100, 111, 111, 121, 121, 133, 133, 143, 143, 151, 151, 158, 158, 172, 172, 174, 174, 178, 178, 192, 192, 201, 201, 205, 205, 348, 348, 349, 349, 480, 480, 482, 482, 488, 488, 494, 494, 507, 507, 532, 532], "q = (1/2, 1/2, 1/2)": [26, 26, 32, 32, 37, 37, 42, 42, 52, 52, 53, 53, 60, 60, 66, 66, 70, 70, 86, 86, 89, 89, 94, 94, 102, 102, 110, 110, 124, 124, 138, 138, 140, 140, 152, 152, 155, 155, 171, 171, 175, 175, 179, 179, 189, 189, 201, 201, 205, 205, 348, 348, 349, 349, 477, 477, 484, 484, 491, 491, 494, 494, 514, 514, 518, 518]}, "dispersion_cm-1": {"(ζ, 0, 0)": {"ζ = 0": [0, 0, 0, 20, 29, 38, 38, 39, 54, 55, 56, 57, 61, 63, 65, 66, 77, 81, 83, 84, 87, 89, 91, 93, 103, 104, 109, 109, 112, 119, 133, 134, 135, 145, 153, 155, 155, 158, 169, 174, 174, 175, 179, 184, 187, 188, 199, 205, 208, 212, 347, 348, 350, 351, 478, 478, 480, 486, 488, 495, 495, 498, 503, 506, 509, 531], "ζ = 1/4*": [11, 13, 23, 24, 26, 28, 38, 39, 47, 54, 57, 59, 62, 63, 69, 69, 77, 78, 83, 85, 86, 87, 93, 93, 101, 102, 105, 111, 117, 119, 132, 134, 137, 142, 152, 153, 154, 158, 169, 174, 174, 175, 179, 185, 187, 188, 198, 204, 206, 214, 348, 348, 350, 351, 479, 481, 482, 485, 488, 493, 497, 498, 504, 505, 509, 525], "ζ = 1/2": [11, 19, 21, 24, 27, 36, 37, 38, 46, 48, 57, 60, 63, 64, 72, 74, 75, 76, 77, 86, 88, 88, 93, 94, 98, 99, 104, 113, 119, 121, 132, 133, 138, 140, 152, 153, 153, 158, 170, 173, 175, 175, 179, 185, 187, 188, 197, 204, 205, 215, 348, 348, 351, 351, 481, 483, 484, 485, 489, 493, 498, 500, 501, 509, 509, 516]}, "(0, ζ, 0)": {"ζ = 0": [0, 0, 0, 20, 29, 38, 39, 39, 54, 55, 56, 57, 61, 63, 66, 67, 77, 81, 83, 84, 87, 89, 90, 101, 102, 104, 109, 109, 112, 119, 133, 134, 135, 153, 153, 153, 156, 158, 169, 174, 175, 175, 178, 185, 187, 188, 202, 204, 205, 208, 347, 348, 350, 351, 478, 478, 480, 480, 488, 489, 495, 499, 503, 506, 530, 537], "ζ = 1/4*": [17, 21, 24, 26, 27, 38, 38, 47, 50, 56, 57, 61, 62, 64, 68, 69, 72, 74, 80, 85, 86, 89, 96, 96, 99, 100, 110, 111, 114, 123, 132, 134, 138, 149, 151, 153, 156, 160, 170, 173, 174, 175, 176, 181, 188, 191, 201, 202, 204, 208, 347, 348, 349, 350, 479, 479, 481, 482, 486, 489, 495, 500, 504, 505, 529, 536], "ζ = 1/2": [23, 25, 30, 35, 36, 36, 40, 47, 50, 58, 59, 60, 60, 65, 66, 70, 72, 75, 78, 81, 86, 88, 92, 98, 99, 103, 109, 115, 116, 128, 128, 135, 142, 145, 148, 152, 158, 160, 172, 173, 173, 174, 175, 180, 189, 193, 200, 201, 203, 208, 347, 348, 348, 350, 480, 480, 481, 483, 484, 490, 493, 501, 502, 507, 530, 535]}, "(0, 0, ζ)": {"ζ = 0": [0, 0, 0, 20, 34, 38, 38, 39, 54, 56, 57, 57, 61, 63, 65, 69, 77, 81, 83, 84, 87, 89, 93, 98, 102, 104, 109, 109, 113, 119, 134, 135, 135, 145, 153, 155, 158, 158, 169, 174, 174, 175, 184, 184, 187, 188, 199, 203, 205, 208, 347, 348, 350, 351, 478, 478, 480, 481, 488, 492, 495, 495, 503, 506, 531, 533], "ζ = 1/4*": [9, 13, 18, 20, 32, 36, 37, 42, 48, 51, 55, 59, 62, 63, 68, 72, 76, 82, 82, 86, 86, 87, 94, 98, 100, 103, 110, 111, 113, 117, 134, 134, 138, 144, 153, 155, 157, 157, 169, 172, 174, 176, 184, 184, 187, 188, 199, 202, 206, 207, 348, 348, 350, 350, 477, 479, 479, 481, 489, 492, 494, 495, 503, 505, 531, 532], "ζ = 1/2": [17, 17, 25, 25, 32, 32, 39, 39, 46, 46, 56, 56, 64, 64, 70, 70, 81, 81, 83, 83, 88, 88, 94, 94, 102, 102, 111, 111, 114, 114, 134, 134, 142, 142, 155, 155, 156, 156, 171, 171, 175, 175, 184, 184, 187, 187, 201, 201, 207, 207, 349, 349, 350, 350, 478, 478, 480, 480, 492, 492, 494, 494, 504, 504, 532, 532]}}, "density_of_states": {"bin_width_cm-1": 40, "percent_of_modes": [10, 17, 17, 13, 13, 5, 0, 0, 6, 0, 0, 3, 14, 2]}, "mean_frequency_cm-1": 194, "mean_frequency_by_element_cm-1": {"Ba": 79, "Al": 368, "Cl": 165}, "debye_temperature_of_the_mean_frequency_K": 373, "widest_gap_cm-1": 132, "branch_groups": [{"branches": 38, "range_cm-1": [0, 160], "kinetic_energy_percent": {"Cl": 78, "Ba": 15}}, {"branches": 12, "range_cm-1": [169, 215], "kinetic_energy_percent": {"Cl": 85, "Al": 13}}, {"branches": 4, "range_cm-1": [347, 351], "kinetic_energy_percent": {"Cl": 100}}, {"branches": 12, "range_cm-1": [475, 537], "kinetic_energy_percent": {"Al": 66, "Cl": 34}}], "zero_point_energy_meV_per_atom": 36.2, "vibrational_free_energy_meV_per_atom": {"50 K": 35, "100 K": 29, "200 K": 5, "298 K": -28, "600 K": -172, "1000 K": -422}, "vibrational_entropy_J_per_K_mol_atoms": {"50 K": 7.2, "100 K": 15.9, "200 K": 28.4, "298 K": 37.0, "600 K": 53.4, "1000 K": 65.9}, "isochoric_heat_capacity_J_per_K_mol_atoms": {"50 K": 9.6, "100 K": 15.5, "200 K": 20.4, "298 K": 22.4, "600 K": 24.2, "1000 K": 24.7}, "isochoric_specific_heat_at_298_K_J_per_g_K": 0.519, "mean_on_site_force_constant_N_per_m": {"Ba": 71, "Al": 269, "Cl": 93}, "rms_displacement_along_one_axis_at_298_K_Å": null, "rms_displacement_along_one_axis_at_0_K_Å": null, "rms_displacement_by_axis_at_298_K_Å": null}, "ground_state": {"method": "r²SCAN+rVV10", "program": "dft", "energy_above_hull_meV_per_atom": 0, "magnetic_order": "none"}, "notes_on_the_results": {"notes": ["The mode of 11 cm⁻¹ at q = (1/2, 0, 0) is within the calculation's noise of zero, and so might be imaginary.", "The zone's boundary is listed only where a wave doubles the cell. The softest mode there has 60% of its kinetic energy on Cl and 32% on Ba.", "A mode at Γ or on the zone's boundary is too soft, beside the calculation's noise, to be sure of its frequency or that it's real, so the displacements are unsettled and may be far off, and the sums at 50 to 200 K are less sure than the rest.", "The remaining notes are on the crystal's structure and ground state.", "Learned potentials relaxed some other structures of this formula and put them higher, and DFT didn't calculate them, so one may still be lower."]}, "run_times": {"this_property": ["r²SCAN+rVV10 single point, 154 runs: from 9 s (22 atoms, 32 k-points) to 37 s (44 atoms, 16 k-points) on 16 vCPUs, summing to 53 min.", "r²SCAN DFPT permittivity and Born charges with their ground state (22 atoms, 18 k-points, further k-points of its own for the field's response): 21 s on 16 vCPUs (AMD EPYC).", "phonopy, phonon spectrum and thermal properties from given force constants (22 atoms): 4 s on 4 vCPUs (AMD EPYC).", "phonopy, phonon density of states from given force constants (22 atoms): 2 s on 4 vCPUs (AMD EPYC).", "phonopy, phonon dispersion from given force constants (22 atoms): 2 s on 4 vCPUs (AMD EPYC).", "Together these used 14 vCPU-hours."]}}